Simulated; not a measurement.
{"subject": "A step of wet etching: the Si–N bond of Si(NH₂)₃–NHSi(OH)₃, attacked in water by water, with 3 further water molecules", "context": "The cluster is a free molecule that stands for one site of silicon nitride, with no lattice to hold it. The etchant is met in rinses and every aqueous bath. Clusters and etchants are crossed systematically, so this needn't be a workable etch, and one step's rate isn't a film's etch rate.", "cluster_smiles": "N[Si:1](N)(N)[NH:2][Si](O)(O)O", "etchant_smiles": "[OH2:3]", "numbered_atoms": "1 is the centre, 2 leaves it, and 3 or an atom like it attacks. Protons on N, O, S and halogens are free to move, so the names are of the starting forms.", "total_charge": 0, "method": {"search": "A learned potential (OrbMol-v2), with a correction for the solvent that we fitted to DFT, searched at random for the complexes, intermediates and saddles, with protons passing directly or by way of the other molecules. It kept only paths on which the named etchant breaks the named bond, though a water may bind the centre too, and which leave the cluster's other bonds whole. So an attack by another of the molecules, on another bond or on a capping group may be faster. Most of that search ran on a quicker network that we taught to copy the potential, which then refined the lowest. All structures are closed shells, so no path by way of radicals, or of the solid's own electrons and holes, was searched.", "structures_and_vibrations": "B3LYP-D4 in PySCF, in a C-PCM continuum of water with SMD's radii (but at least 2 Å for metals), then converged the lowest candidates, followed each saddle downhill to both its ends by relaxations in short steps, and gave the vibrations, by differences of its forces. Its basis is def2-SVP on H to F, and def2-TZVP on heavier atoms without the main groups' f functions, with diffuse functions on N, chalcogens and halogens. Every structure, vibration and energy here is from DFT or beyond. ", "energies": "Final energies are single points by PySCF, in the def2-TZVPD basis with density fitting, in SMD's continuum of water at 25 °C, with SMD18's radii for Br and I and at least 2 Å for each metal. Elements past Kr have def2's scalar-relativistic core potentials, and there is no other relativity, no spin–orbit coupling and no counterpoise correction. The second continuum is C-PCM, with 1.2 times the van der Waals radii (1.32 Å for H, and at least 2.4 Å for metals) and no surface tensions. The values in a vacuum are on the same structures. There most ions with two or more negative charges don't bind their last electrons, which only the basis holds in. CCSD(T) is a composite estimate of its basis limit in a vacuum, with ωB97M-V's solvation energy added: Hartree–Fock in quadruple zeta, MP2's correlation extrapolated from triple and quadruple zeta (both by PySCF), and Psi4's DLPNO-CCSD(T) less its local MP2 in triple zeta, with its normal cut-offs, but for a tight one on pairs and looser ones on triples. The bases are jun-cc-pV(n+d)Z for H, B to F and Al to Cl, cc-pwCVnZ for the d block, and aug-cc-pwCVnZ less its highest diffuse shell for the heavier p block, with core potentials from Cu on. The d block's outer cores and the heavier p block's d shells are correlated, and other cores are frozen. On 14 small reactions of ours, the local approximation was 0.014 eV (0.6% of their mean size) from canonical CCSD(T) on average, and at most 0.04 eV (3%), and bound every complex a little too weakly.", "charges_and_bond_orders": "Charges, Wiberg's bond orders (both in intrinsic atomic orbitals) and frontier levels are ωB97M-V's in SMD. Atoms are numbered by their lines in that point's own structure, and angles are in degrees.", "free_energies": "A free energy adds to each method's energy the zero-point and thermal terms of a rigid rotor and harmonic oscillator, with Grimme's free-rotor entropy for soft modes, at 1 mol/L. Each state is the lowest arrangement that was found for it, with no symmetry number or entropy of conformers, so values are for one bond. Changes of conformer and of hydrogen bonds, the moves of protons away from an intermediate's centre or within the reactants' and products' complexes, and a metal's uptake of water are all taken to be fast.", "barriers_and_rates": "The barrier is the largest rise in free energy along the path, from the separate reactants, their complex, or any intermediate that is reached before that rise's top. B3LYP-D4, with estimated thermal terms, judges which minima off the path are so reached. But where such a minimum seemed deep enough to raise the barrier, and its way in lay within about 30 kJ/mol of that top, ωB97M-V at 25 °C settles it for all methods. Every method's barrier is along the path that is lowest by ωB97M-V, which needn't be its own lowest. Rates are Eyring's, with no tunnelling or recrossing. The continuum is that of pure water at 25 °C at every temperature, which is a rough stand-in for a hot or concentrated bath, and its own entropy is counted in the energy. Bringing molecules together costs a gas's entropy here, so a barrier from the separate reactants probably grows too fast with temperature, by roughly 15 kJ/mol in 100 K, and these rates give no reliable activation energy."}, "known_errors": "These calculations missed their check against measurements, in every method. On 31 measured rates of molecules in water, ωB97M-V's barriers are 13 kJ/mol (17%) off on average, which is over a hundredfold in rate. It orders 49 of 53 clearly different pairs of molecules' rates rightly, but its differences are about as far off as the measured ones are large. Against 19 etch rates of Si, Ge and their compounds, each taken as one site's barrier, it's 27 kJ/mol (30%) off, and orders only 16 of 21 clear pairs rightly, so it doesn't predict selectivities. Its 22 activation energies are 30 kJ/mol (51%) too low on average. No molecule tested an oxidation, fluoride's attack on Si, or any bond of Si or Ge but Si–O, and nothing tested HfO₂, ZrO₂, a low-k film or any III–V compound but AlN. For Si–N bonds, ωB97M-V's barriers are 38 kJ/mol (40%) too low on average against six etch rates of silicon nitride, and they wrongly make it faster than silica in dilute HF. In our own tests, three new searches in place of the one, with an earlier and less thorough way of following them up, moved 102 barriers by 4 kJ/mol (6%) on average, 13 of them by over 10, and by at most 26. Converging and vibrating the structures again in a triple-zeta basis on every atom moved 21 smaller cases' barriers by 1.2 kJ/mol (1.4%) on average, and by at most 4. The forces leave out the grid's response. Adding it, on a finer grid, moved 34 structures' free energies by 0.3 kJ/mol on average (0.4% of a typical barrier), and by at most 3.", "separate_reactants": {"about": "The zero of every level is the cluster alone at 1 mol/L, and the etchant together with its waters at 13.8 mol/L, which is pure water's 55.3 shared among such clusters, each in the continuum.", "cluster": {"centre": "Si2", "centre's_charge": 1.75, "centre's_neighbours": [{"atoms": "Si2–N5", "group": "NH(Si), which leaves", "length_ang": 1.739, "bond_order": 0.74, "charge": -1.22, "hydrogen_bonds_accepted": 0}, {"atoms": "Si2–N1", "group": "NH₂", "length_ang": 1.746, "bond_order": 0.73, "charge": -1.02, "hydrogen_bonds_accepted": 1, "angle_from_the_leaving_atom": 103}, {"atoms": "Si2–N3", "group": "NH₂", "length_ang": 1.714, "bond_order": 0.82, "charge": -1.06, "hydrogen_bonds_accepted": 0, "angle_from_the_leaving_atom": 120}, {"atoms": "Si2–N4", "group": "NH₂", "length_ang": 1.711, "bond_order": 0.84, "charge": -1.05, "hydrogen_bonds_accepted": 0, "angle_from_the_leaving_atom": 105}], "highest_filled_eV": -9.417, "lowest_empty_eV": 0.609}, "etchant_with_its_waters": {"molecules": "4 H₂O", "highest_filled_eV": -11.552}}, "mechanism": "associative: the centre takes a new group, and the bond breaks afterwards", "lowest_path_found": [{"point": "the reactants' complex", "molecules": "Si₂H₁₀N₄O₃ + 4 H₂O", "free_energy_at_25_C_kJ_per_mol": {"ωB97M-V": 4.5, "PBE0-D3(BJ)": -2.6, "r²SCAN-D4": -3.3, "LC-ωPBE-D3(BJ)": 3.7, "ωB97M-V in C-PCM": 4.8}, "energy_without_thermal_terms_by_ωB97M-V_kJ_per_mol": -48.0, "centre": "Si2", "centre's_charge": 1.75, "centre's_neighbours": [{"atoms": "Si2–N5", "group": "NH(Si), which leaves", "length_ang": 1.725, "bond_order": 0.77, "charge": -1.21, "hydrogen_bonds_accepted": 0}, {"atoms": "Si2–N1", "group": "NH₂", "length_ang": 1.742, "bond_order": 0.75, "charge": -1.01, "hydrogen_bonds_accepted": 1, "angle_from_the_leaving_atom": 117}, {"atoms": "Si2–N3", "group": "NH₂", "length_ang": 1.708, "bond_order": 0.84, "charge": -1.04, "hydrogen_bonds_accepted": 0, "angle_from_the_leaving_atom": 106}, {"atoms": "Si2–N4", "group": "NH₂", "length_ang": 1.74, "bond_order": 0.76, "charge": -1.01, "hydrogen_bonds_accepted": 1, "angle_from_the_leaving_atom": 103}]}, {"point": "saddle 1", "what": "Between the two ends of its descents, Si2–O10 forms and H25 moves from O10 to O9.", "unstable_mode_per_cm": "141i", "that_mode_mostly_changes": ["Si2–O10"], "free_energy_at_25_C_kJ_per_mol": {"ωB97M-V": 46.8, "PBE0-D3(BJ)": 46.3, "r²SCAN-D4": 39.5, "LC-ωPBE-D3(BJ)": 46.1, "ωB97M-V in C-PCM": 51.3}, "energy_without_thermal_terms_by_ωB97M-V_kJ_per_mol": -10.2, "centre": "Si2", "centre's_charge": 1.73, "centre's_neighbours": [{"atoms": "Si2–N5", "group": "NH(Si), which leaves", "length_ang": 1.718, "bond_order": 0.77, "charge": -1.23, "hydrogen_bonds_accepted": 0}, {"atoms": "Si2–N1", "group": "NH₂", "length_ang": 1.713, "bond_order": 0.83, "charge": -1.04, "hydrogen_bonds_accepted": 0, "angle_from_the_leaving_atom": 116}, {"atoms": "Si2–N3", "group": "NH₂", "length_ang": 1.708, "bond_order": 0.85, "charge": -1.04, "hydrogen_bonds_accepted": 0, "angle_from_the_leaving_atom": 116}, {"atoms": "Si2–N4", "group": "NH₃", "length_ang": 1.898, "bond_order": 0.5, "charge": -0.78, "hydrogen_bonds_accepted": 0, "angle_from_the_leaving_atom": 99}, {"atoms": "Si2–O10", "group": "OH₂", "length_ang": 2.346, "bond_order": 0.19, "charge": -0.77, "hydrogen_bonds_accepted": 0, "angle_from_the_leaving_atom": 84}]}, {"point": "intermediate 1", "what": "an adduct", "molecules": "Si₂H₁₂N₄O₄ + 3 H₂O", "free_energy_at_25_C_kJ_per_mol": {"ωB97M-V": -7.5, "PBE0-D3(BJ)": -11.5, "r²SCAN-D4": -15.7, "LC-ωPBE-D3(BJ)": -10.5, "ωB97M-V in C-PCM": -2.8}, "energy_without_thermal_terms_by_ωB97M-V_kJ_per_mol": -71.7, "centre": "Si2", "centre's_charge": 1.73, "centre's_neighbours": [{"atoms": "Si2–N5", "group": "NH(Si), which leaves", "length_ang": 1.754, "bond_order": 0.73, "charge": -1.21, "hydrogen_bonds_accepted": 0}, {"atoms": "Si2–N1", "group": "NH₂", "length_ang": 1.763, "bond_order": 0.73, "charge": -1.0, "hydrogen_bonds_accepted": 1, "angle_from_the_leaving_atom": 118}, {"atoms": "Si2–N3", "group": "NH₃", "length_ang": 2.066, "bond_order": 0.39, "charge": -0.77, "hydrogen_bonds_accepted": 0, "angle_from_the_leaving_atom": 87}, {"atoms": "Si2–N4", "group": "NH₂", "length_ang": 1.759, "bond_order": 0.74, "charge": -1.0, "hydrogen_bonds_accepted": 1, "angle_from_the_leaving_atom": 118}, {"atoms": "Si2–O10", "group": "OH", "length_ang": 1.758, "bond_order": 0.57, "charge": -0.9, "hydrogen_bonds_accepted": 1, "angle_from_the_leaving_atom": 93}]}, {"point": "saddle 2", "what": "Between the two ends of its descents, H28 moves from O12 to N5.", "unstable_mode_per_cm": "950i", "that_mode_mostly_changes": ["O12–H28", "N5–H28"], "free_energy_at_25_C_kJ_per_mol": {"ωB97M-V": 39.2, "PBE0-D3(BJ)": 22.8, "r²SCAN-D4": 12.5, "LC-ωPBE-D3(BJ)": 30.0, "ωB97M-V in C-PCM": 45.2}, "energy_without_thermal_terms_by_ωB97M-V_kJ_per_mol": -22.5, "centre": "Si2", "centre's_charge": 1.75, "centre's_neighbours": [{"atoms": "Si2–N5", "group": "NH₂(Si), which leaves", "length_ang": 1.927, "bond_order": 0.51, "charge": -1.06, "hydrogen_bonds_accepted": 0}, {"atoms": "Si2–N1", "group": "NH₂", "length_ang": 1.737, "bond_order": 0.8, "charge": -1.0, "hydrogen_bonds_accepted": 1, "angle_from_the_leaving_atom": 92}, {"atoms": "Si2–N3", "group": "NH₃", "length_ang": 2.043, "bond_order": 0.39, "charge": -0.76, "hydrogen_bonds_accepted": 0, "angle_from_the_leaving_atom": 175}, {"atoms": "Si2–N4", "group": "NH₂", "length_ang": 1.771, "bond_order": 0.69, "charge": -1.01, "hydrogen_bonds_accepted": 1, "angle_from_the_leaving_atom": 94}, {"atoms": "Si2–O10", "group": "OH", "length_ang": 1.669, "bond_order": 0.74, "charge": -0.93, "hydrogen_bonds_accepted": 0, "angle_from_the_leaving_atom": 92}], "other_changing_bonds": [{"atoms": "N5–H28", "length_ang": 1.237, "bond_order": 0.49}, {"atoms": "O12–H28", "length_ang": 1.288, "bond_order": 0.37}], "other_imaginary_modes_counted_as_real_per_cm": ["10i"]}, {"point": "intermediate 2", "what": "an adduct", "molecules": "Si₂H₁₂N₄O₄ + 3 H₂O", "free_energy_at_25_C_kJ_per_mol": {"ωB97M-V": -7.5, "PBE0-D3(BJ)": -12.0, "r²SCAN-D4": -19.8, "LC-ωPBE-D3(BJ)": -13.9, "ωB97M-V in C-PCM": 3.1}, "energy_without_thermal_terms_by_ωB97M-V_kJ_per_mol": -73.6, "centre": "Si2", "centre's_charge": 1.73, "centre's_neighbours": [{"atoms": "Si2–N5", "group": "NH₂(Si), which leaves", "length_ang": 2.012, "bond_order": 0.43, "charge": -0.96, "hydrogen_bonds_accepted": 0}, {"atoms": "Si2–N1", "group": "NH₂", "length_ang": 1.757, "bond_order": 0.72, "charge": -1.02, "hydrogen_bonds_accepted": 1, "angle_from_the_leaving_atom": 89}, {"atoms": "Si2–N3", "group": "NH₂", "length_ang": 1.71, "bond_order": 0.85, "charge": -1.04, "hydrogen_bonds_accepted": 0, "angle_from_the_leaving_atom": 90}, {"atoms": "Si2–N4", "group": "NH₃", "length_ang": 1.973, "bond_order": 0.44, "charge": -0.76, "hydrogen_bonds_accepted": 0, "angle_from_the_leaving_atom": 178}, {"atoms": "Si2–O10", "group": "OH", "length_ang": 1.669, "bond_order": 0.71, "charge": -0.91, "hydrogen_bonds_accepted": 1, "angle_from_the_leaving_atom": 92}]}, {"point": "saddle 3", "what": "Between the two ends of its descents, H23 moves from O9 to N1.", "unstable_mode_per_cm": "1002i", "that_mode_mostly_changes": ["N1–H23", "O9–H23"], "free_energy_at_25_C_kJ_per_mol": {"ωB97M-V": 15.0, "PBE0-D3(BJ)": 4.8, "r²SCAN-D4": -7.2, "LC-ωPBE-D3(BJ)": 7.3, "ωB97M-V in C-PCM": 23.9}, "energy_without_thermal_terms_by_ωB97M-V_kJ_per_mol": -50.2, "note": "By ωB97M-V, with the thermal terms, it lies under a neighbouring minimum, and so is no barrier from that side.", "centre": "Si2", "centre's_charge": 1.75, "centre's_neighbours": [{"atoms": "Si2–N5", "group": "NH₂(Si), which leaves", "length_ang": 1.99, "bond_order": 0.45, "charge": -0.96, "hydrogen_bonds_accepted": 0}, {"atoms": "Si2–N1", "group": "NH₂", "length_ang": 1.812, "bond_order": 0.61, "charge": -0.91, "hydrogen_bonds_accepted": 1, "angle_from_the_leaving_atom": 90}, {"atoms": "Si2–N3", "group": "NH₂", "length_ang": 1.703, "bond_order": 0.88, "charge": -1.03, "hydrogen_bonds_accepted": 0, "angle_from_the_leaving_atom": 91}, {"atoms": "Si2–N4", "group": "NH₃", "length_ang": 1.966, "bond_order": 0.45, "charge": -0.76, "hydrogen_bonds_accepted": 0, "angle_from_the_leaving_atom": 178}, {"atoms": "Si2–O10", "group": "OH", "length_ang": 1.655, "bond_order": 0.75, "charge": -0.94, "hydrogen_bonds_accepted": 0, "angle_from_the_leaving_atom": 91}], "other_changing_bonds": [{"atoms": "N1–H23", "length_ang": 1.301, "bond_order": 0.42}, {"atoms": "O9–H23", "length_ang": 1.216, "bond_order": 0.42}]}, {"point": "intermediate 3", "what": "an adduct", "molecules": "Si₂H₁₂N₄O₄ + 3 H₂O", "free_energy_at_25_C_kJ_per_mol": {"ωB97M-V": 18.5, "PBE0-D3(BJ)": 10.0, "r²SCAN-D4": -0.8, "LC-ωPBE-D3(BJ)": 11.2, "ωB97M-V in C-PCM": 33.3}, "energy_without_thermal_terms_by_ωB97M-V_kJ_per_mol": -61.6, "centre": "Si2", "centre's_charge": 1.75, "centre's_neighbours": [{"atoms": "Si2–N5", "group": "NH₂(Si), which leaves", "length_ang": 1.942, "bond_order": 0.49, "charge": -0.96, "hydrogen_bonds_accepted": 0}, {"atoms": "Si2–N1", "group": "NH₃", "length_ang": 1.863, "bond_order": 0.54, "charge": -0.81, "hydrogen_bonds_accepted": 0, "angle_from_the_leaving_atom": 90}, {"atoms": "Si2–N3", "group": "NH₂", "length_ang": 1.698, "bond_order": 0.89, "charge": -1.03, "hydrogen_bonds_accepted": 0, "angle_from_the_leaving_atom": 92}, {"atoms": "Si2–N4", "group": "NH₃", "length_ang": 1.967, "bond_order": 0.45, "charge": -0.77, "hydrogen_bonds_accepted": 0, "angle_from_the_leaving_atom": 177}, {"atoms": "Si2–O10", "group": "OH", "length_ang": 1.646, "bond_order": 0.77, "charge": -0.94, "hydrogen_bonds_accepted": 0, "angle_from_the_leaving_atom": 92}]}, {"point": "saddle 4", "what": "Between the two ends of its descents, H21 moves from O10 to O7.", "unstable_mode_per_cm": "841i", "that_mode_mostly_changes": ["O7–H21", "O10–H21"], "free_energy_at_25_C_kJ_per_mol": {"ωB97M-V": 16.8, "PBE0-D3(BJ)": 4.4, "r²SCAN-D4": -7.4, "LC-ωPBE-D3(BJ)": 3.9, "ωB97M-V in C-PCM": 37.4}, "energy_without_thermal_terms_by_ωB97M-V_kJ_per_mol": -48.6, "note": "By ωB97M-V, with the thermal terms, it lies under a neighbouring minimum, and so is no barrier from that side.", "centre": "Si2", "centre's_charge": 1.74, "centre's_neighbours": [{"atoms": "Si2–N5", "group": "NH₂(Si), which leaves", "length_ang": 1.972, "bond_order": 0.47, "charge": -0.96, "hydrogen_bonds_accepted": 0}, {"atoms": "Si2–N1", "group": "NH₃", "length_ang": 1.879, "bond_order": 0.51, "charge": -0.79, "hydrogen_bonds_accepted": 0, "angle_from_the_leaving_atom": 87}, {"atoms": "Si2–N3", "group": "NH₂", "length_ang": 1.7, "bond_order": 0.88, "charge": -1.03, "hydrogen_bonds_accepted": 0, "angle_from_the_leaving_atom": 91}, {"atoms": "Si2–N4", "group": "NH₃", "length_ang": 1.978, "bond_order": 0.44, "charge": -0.76, "hydrogen_bonds_accepted": 0, "angle_from_the_leaving_atom": 175}, {"atoms": "Si2–O10", "group": "OH", "length_ang": 1.622, "bond_order": 0.85, "charge": -0.99, "hydrogen_bonds_accepted": 1, "angle_from_the_leaving_atom": 94}], "other_changing_bonds": [{"atoms": "O7–H21", "length_ang": 1.25, "bond_order": 0.39}, {"atoms": "O10–H21", "length_ang": 1.186, "bond_order": 0.45}]}, {"point": "intermediate 4", "what": "an adduct", "molecules": "Si₂H₁₂N₄O₄ + 3 H₂O", "free_energy_at_25_C_kJ_per_mol": {"ωB97M-V": 10.9, "PBE0-D3(BJ)": 2.3, "r²SCAN-D4": -7.2, "LC-ωPBE-D3(BJ)": 1.6, "ωB97M-V in C-PCM": 27.9}, "energy_without_thermal_terms_by_ωB97M-V_kJ_per_mol": -59.3, "centre": "Si2", "centre's_charge": 1.72, "centre's_neighbours": [{"atoms": "Si2–N5", "group": "NH₂(Si), which leaves", "length_ang": 2.02, "bond_order": 0.42, "charge": -0.96, "hydrogen_bonds_accepted": 0}, {"atoms": "Si2–N1", "group": "NH₃", "length_ang": 1.885, "bond_order": 0.5, "charge": -0.79, "hydrogen_bonds_accepted": 0, "angle_from_the_leaving_atom": 86}, {"atoms": "Si2–N3", "group": "NH₂", "length_ang": 1.706, "bond_order": 0.86, "charge": -1.03, "hydrogen_bonds_accepted": 0, "angle_from_the_leaving_atom": 89}, {"atoms": "Si2–N4", "group": "NH₃", "length_ang": 1.995, "bond_order": 0.42, "charge": -0.76, "hydrogen_bonds_accepted": 0, "angle_from_the_leaving_atom": 172}, {"atoms": "Si2–O10", "group": "O", "length_ang": 1.593, "bond_order": 0.96, "charge": -1.09, "hydrogen_bonds_accepted": 2, "angle_from_the_leaving_atom": 94}]}, {"point": "saddle 5", "what": "Between the two ends of its descents, Si2–N5 breaks.", "unstable_mode_per_cm": "41i", "that_mode_mostly_changes": ["Si2–N5"], "free_energy_at_25_C_kJ_per_mol": {"ωB97M-V": 30.8, "PBE0-D3(BJ)": 23.8, "r²SCAN-D4": 11.9, "LC-ωPBE-D3(BJ)": 28.9, "ωB97M-V in C-PCM": 41.5}, "energy_without_thermal_terms_by_ωB97M-V_kJ_per_mol": -40.3, "centre": "Si2", "centre's_charge": 1.76, "centre's_neighbours": [{"atoms": "Si2–N5", "group": "NH₂(Si), which leaves", "length_ang": 2.757, "bond_order": 0.12, "charge": -1.03, "hydrogen_bonds_accepted": 0}, {"atoms": "Si2–N1", "group": "NH₃", "length_ang": 1.842, "bond_order": 0.55, "charge": -0.81, "hydrogen_bonds_accepted": 0, "angle_from_the_leaving_atom": 78}, {"atoms": "Si2–N3", "group": "NH₂", "length_ang": 1.689, "bond_order": 0.88, "charge": -1.04, "hydrogen_bonds_accepted": 0, "angle_from_the_leaving_atom": 78}, {"atoms": "Si2–N4", "group": "NH₃", "length_ang": 1.879, "bond_order": 0.52, "charge": -0.78, "hydrogen_bonds_accepted": 0, "angle_from_the_leaving_atom": 169}, {"atoms": "Si2–O10", "group": "O", "length_ang": 1.569, "bond_order": 1.06, "charge": -1.07, "hydrogen_bonds_accepted": 2, "angle_from_the_leaving_atom": 86}]}, {"point": "the products' complex", "molecules": "SiH₁₀N₃O₂⁺ + SiH₄NO₃⁻ + 2 H₂O", "free_energy_at_25_C_kJ_per_mol": {"ωB97M-V": -66.7, "PBE0-D3(BJ)": -70.4, "r²SCAN-D4": -82.8, "LC-ωPBE-D3(BJ)": -71.6, "ωB97M-V in C-PCM": -55.9}, "energy_without_thermal_terms_by_ωB97M-V_kJ_per_mol": -134.4, "centre": "Si2", "centre's_charge": 1.79, "centre's_neighbours": [{"atoms": "Si2–N5", "group": "NH₂(Si), which leaves", "length_ang": 3.849, "bond_order": 0, "charge": -1.03, "hydrogen_bonds_accepted": 1}, {"atoms": "Si2–N1", "group": "NH₃", "length_ang": 1.969, "bond_order": 0.43, "charge": -0.76, "hydrogen_bonds_accepted": 0}, {"atoms": "Si2–N3", "group": "NH₃", "length_ang": 1.96, "bond_order": 0.46, "charge": -0.78, "hydrogen_bonds_accepted": 0}, {"atoms": "Si2–N4", "group": "NH₂", "length_ang": 1.732, "bond_order": 0.78, "charge": -1.02, "hydrogen_bonds_accepted": 1}, {"atoms": "Si2–O11", "group": "OH", "length_ang": 1.671, "bond_order": 0.72, "charge": -0.92, "hydrogen_bonds_accepted": 0}, {"atoms": "Si2–O12", "group": "OH", "length_ang": 1.653, "bond_order": 0.73, "charge": -0.96, "hydrogen_bonds_accepted": 0}]}], "another_path": {"mechanism": "associative: the centre takes a new group, and the bond breaks afterwards", "points": ["the reactants' complex", {"point": "saddle 6", "what": "Between the two ends of its descents, Si2–O10 forms.", "unstable_mode_per_cm": "122i", "that_mode_mostly_changes": ["Si2–O10"], "free_energy_at_25_C_kJ_per_mol": {"ωB97M-V": 50.8, "PBE0-D3(BJ)": 50.7, "r²SCAN-D4": 43.0, "LC-ωPBE-D3(BJ)": 51.2, "ωB97M-V in C-PCM": 57.6}, "energy_without_thermal_terms_by_ωB97M-V_kJ_per_mol": -11.9, "centre": "Si2", "centre's_charge": 1.73, "centre's_neighbours": [{"atoms": "Si2–N5", "group": "NH(Si), which leaves", "length_ang": 1.715, "bond_order": 0.77, "charge": -1.23, "hydrogen_bonds_accepted": 0}, {"atoms": "Si2–N1", "group": "NH₂", "length_ang": 1.711, "bond_order": 0.83, "charge": -1.03, "hydrogen_bonds_accepted": 0, "angle_from_the_leaving_atom": 118}, {"atoms": "Si2–N3", "group": "NH₂", "length_ang": 1.709, "bond_order": 0.85, "charge": -1.04, "hydrogen_bonds_accepted": 0, "angle_from_the_leaving_atom": 114}, {"atoms": "Si2–N4", "group": "NH₃", "length_ang": 1.912, "bond_order": 0.49, "charge": -0.77, "hydrogen_bonds_accepted": 0, "angle_from_the_leaving_atom": 100}, {"atoms": "Si2–O10", "group": "OH₂", "length_ang": 2.329, "bond_order": 0.19, "charge": -0.75, "hydrogen_bonds_accepted": 0, "angle_from_the_leaving_atom": 87}]}, {"point": "intermediate 5", "what": "an adduct", "molecules": "Si₂H₁₂N₄O₄ + 3 H₂O", "free_energy_at_25_C_kJ_per_mol": {"ωB97M-V": 26.2, "PBE0-D3(BJ)": 22.9, "r²SCAN-D4": 14.5, "LC-ωPBE-D3(BJ)": 20.7, "ωB97M-V in C-PCM": 35.2}, "energy_without_thermal_terms_by_ωB97M-V_kJ_per_mol": -28.6, "centre": "Si2", "centre's_charge": 1.71, "centre's_neighbours": [{"atoms": "Si2–N5", "group": "NH(Si), which leaves", "length_ang": 1.755, "bond_order": 0.72, "charge": -1.22, "hydrogen_bonds_accepted": 0}, {"atoms": "Si2–N1", "group": "NH₂", "length_ang": 1.73, "bond_order": 0.79, "charge": -1.05, "hydrogen_bonds_accepted": 0, "angle_from_the_leaving_atom": 118}, {"atoms": "Si2–N3", "group": "NH₂", "length_ang": 1.724, "bond_order": 0.81, "charge": -1.04, "hydrogen_bonds_accepted": 0, "angle_from_the_leaving_atom": 120}, {"atoms": "Si2–N4", "group": "NH₃", "length_ang": 2.001, "bond_order": 0.42, "charge": -0.76, "hydrogen_bonds_accepted": 0, "angle_from_the_leaving_atom": 91}, {"atoms": "Si2–O10", "group": "OH₂", "length_ang": 1.88, "bond_order": 0.43, "charge": -0.74, "hydrogen_bonds_accepted": 0, "angle_from_the_leaving_atom": 93}]}, {"point": "saddle 7", "what": "Between the two ends of its descents, H23 moves from O10 to O9.", "unstable_mode_per_cm": "552i", "that_mode_mostly_changes": ["O9–H23", "O10–H23"], "free_energy_at_25_C_kJ_per_mol": {"ωB97M-V": 20.5, "PBE0-D3(BJ)": 17.4, "r²SCAN-D4": 8.0, "LC-ωPBE-D3(BJ)": 15.4, "ωB97M-V in C-PCM": 27.9}, "energy_without_thermal_terms_by_ωB97M-V_kJ_per_mol": -29.4, "note": "By ωB97M-V, with the thermal terms, it lies under a neighbouring minimum, and so is no barrier from that side.", "centre": "Si2", "centre's_charge": 1.71, "centre's_neighbours": [{"atoms": "Si2–N5", "group": "NH(Si), which leaves", "length_ang": 1.763, "bond_order": 0.71, "charge": -1.21, "hydrogen_bonds_accepted": 0}, {"atoms": "Si2–N1", "group": "NH₂", "length_ang": 1.733, "bond_order": 0.78, "charge": -1.05, "hydrogen_bonds_accepted": 0, "angle_from_the_leaving_atom": 118}, {"atoms": "Si2–N3", "group": "NH₂", "length_ang": 1.729, "bond_order": 0.8, "charge": -1.04, "hydrogen_bonds_accepted": 0, "angle_from_the_leaving_atom": 118}, {"atoms": "Si2–N4", "group": "NH₃", "length_ang": 2.024, "bond_order": 0.4, "charge": -0.76, "hydrogen_bonds_accepted": 0, "angle_from_the_leaving_atom": 89}, {"atoms": "Si2–O10", "group": "OH₂", "length_ang": 1.837, "bond_order": 0.47, "charge": -0.78, "hydrogen_bonds_accepted": 0, "angle_from_the_leaving_atom": 93}], "other_changing_bonds": [{"atoms": "O9–H23", "length_ang": 1.262, "bond_order": 0.37}, {"atoms": "O10–H23", "length_ang": 1.162, "bond_order": 0.47}]}, "intermediate 1", "saddle 2", "intermediate 2", "saddle 3", "intermediate 3", "saddle 4", "intermediate 4", "saddle 5", "the products' complex"]}, "other_minima": [{"point": "intermediate 6", "what": "an adduct", "molecules": "Si₂H₁₂N₄O₄ + 3 H₂O", "free_energy_at_25_C_kJ_per_mol": {"ωB97M-V": -26.4, "PBE0-D3(BJ)": -28.0, "r²SCAN-D4": -36.7, "LC-ωPBE-D3(BJ)": -31.7, "ωB97M-V in C-PCM": -15.2}, "energy_without_thermal_terms_by_ωB97M-V_kJ_per_mol": -93.2, "centre": "Si2", "centre's_charge": 1.74, "centre's_neighbours": [{"atoms": "Si2–N5", "group": "NH(Si), which leaves", "length_ang": 1.743, "bond_order": 0.73, "charge": -1.22, "hydrogen_bonds_accepted": 0}, {"atoms": "Si2–N1", "group": "NH₂", "length_ang": 1.714, "bond_order": 0.85, "charge": -1.03, "hydrogen_bonds_accepted": 0, "angle_from_the_leaving_atom": 124}, {"atoms": "Si2–N3", "group": "NH₃", "length_ang": 1.993, "bond_order": 0.42, "charge": -0.76, "hydrogen_bonds_accepted": 0, "angle_from_the_leaving_atom": 92}, {"atoms": "Si2–N4", "group": "NH₃", "length_ang": 1.965, "bond_order": 0.45, "charge": -0.76, "hydrogen_bonds_accepted": 0, "angle_from_the_leaving_atom": 91}, {"atoms": "Si2–O10", "group": "OH", "length_ang": 1.678, "bond_order": 0.69, "charge": -0.92, "hydrogen_bonds_accepted": 1, "angle_from_the_leaving_atom": 114}]}], "ways_into_side_wells": [{"from": "intermediate 1", "to": "intermediate 6", "point": "saddle 8", "what": "Between the two ends of its descents, H28 moves from O12 to N1.", "unstable_mode_per_cm": "759i", "that_mode_mostly_changes": ["O12–H28", "N1–H28"], "free_energy_at_25_C_kJ_per_mol": {"ωB97M-V": 12.4, "PBE0-D3(BJ)": 1.9, "r²SCAN-D4": -5.9, "LC-ωPBE-D3(BJ)": 4.0, "ωB97M-V in C-PCM": 18.5}, "energy_without_thermal_terms_by_ωB97M-V_kJ_per_mol": -42.1, "centre": "Si2", "centre's_charge": 1.74, "centre's_neighbours": [{"atoms": "Si2–N5", "group": "NH(Si), which leaves", "length_ang": 1.738, "bond_order": 0.77, "charge": -1.2, "hydrogen_bonds_accepted": 0}, {"atoms": "Si2–N1", "group": "NH₃", "length_ang": 1.833, "bond_order": 0.58, "charge": -0.86, "hydrogen_bonds_accepted": 0, "angle_from_the_leaving_atom": 115}, {"atoms": "Si2–N3", "group": "NH₃", "length_ang": 2.038, "bond_order": 0.41, "charge": -0.78, "hydrogen_bonds_accepted": 0, "angle_from_the_leaving_atom": 88}, {"atoms": "Si2–N4", "group": "NH₂", "length_ang": 1.742, "bond_order": 0.78, "charge": -1.0, "hydrogen_bonds_accepted": 1, "angle_from_the_leaving_atom": 128}, {"atoms": "Si2–O10", "group": "OH", "length_ang": 1.742, "bond_order": 0.59, "charge": -0.91, "hydrogen_bonds_accepted": 1, "angle_from_the_leaving_atom": 92}], "other_changing_bonds": [{"atoms": "N1–H28", "length_ang": 1.217, "bond_order": 0.51}, {"atoms": "O12–H28", "length_ang": 1.308, "bond_order": 0.35}]}], "net_reaction": {"about": "That bond's reaction with the neutral reagent, between separate molecules in the continuum with no explicit water, each at 1 mol/L but for water, which is pure. Against eight measured equilibria, ωB97M-V's net reactions are 28 kJ/mol (109%) too favourable for the four in which HF replaces a borate's OH, and 6 (47%) off on average for the rest.", "smiles": "N[Si](N)(N)N[Si](O)(O)O + O >> N[Si](N)(N)O + N[Si](O)(O)O", "free_energy_at_25_C_kJ_per_mol": {"ωB97M-V": -39.5, "PBE0-D3(BJ)": -31.8, "r²SCAN-D4": -38.0, "LC-ωPBE-D3(BJ)": -33.9, "CCSD(T)": -38.3, "ωB97M-V in C-PCM": -43.8}, "energy_without_thermal_terms_by_ωB97M-V_kJ_per_mol": -14.7}, "other_saddles_or_held_points": {"about": "These are the structures' own B3LYP-D4 energies, with no thermal terms, above the reactants' complex. None is on the paths above.", "list": [{"between": ["intermediate 6", "intermediate 3"], "is_a_saddle": true, "energy_kJ_per_mol": 39.4, "changing_bonds_ang": ["N–H 1.24", "O–H 1.29"]}, {"between": ["intermediate 6", "intermediate 4"], "is_a_saddle": true, "energy_kJ_per_mol": 41.4, "changing_bonds_ang": ["N–H 1.62", "O–H 1.31", "O–H 1.13", "O–H 1.36", "O–H 1.10", "O–H 1.04"]}, {"between": ["intermediate 6", "intermediate 2"], "is_a_saddle": true, "energy_kJ_per_mol": 54.9, "changing_bonds_ang": ["N–H 1.23", "O–H 1.29"]}]}, "starts_in_the_search": 9944, "series": ["Si(NH₂)₃ bound to N, in which what changes is the group that leaves", "Si(NH₂)₃–NHSi(OH)₃ with each etchant"], "structures_ang": {"the separate cluster": ["N 1.763 0.544 -0.023", "Si 0.599 -0.499 -0.801", "N 1.104 -2.065 -0.318", "N 0.440 -0.569 -2.503", "N -0.921 0.136 -0.244", "Si -1.335 0.807 1.272", "O -2.406 -0.082 2.153", "O -2.198 2.204 1.144", "O 0.063 1.005 2.107", "H 2.720 0.196 0.034", "H 1.791 1.512 -0.347", "H 1.429 -2.224 0.634", "H 0.610 -2.883 -0.667", "H 1.165 -1.007 -3.067", "H -0.014 0.184 -3.014", "H -1.711 -0.051 -0.864", "H -2.151 -0.990 2.373", "H -1.815 2.913 0.607", "H 0.865 0.871 1.525"], "the reactants' complex": ["N -0.096 1.001 2.075", "Si -0.346 1.668 0.485", "N -1.853 2.467 0.581", "N 1.145 2.489 0.127", "N -0.485 0.538 -0.811", "Si -1.749 -0.505 -1.300", "O -2.390 -1.315 -0.021", "O -1.202 -1.510 -2.470", "O -2.984 0.367 -1.956", "O 1.935 -2.081 0.385", "O -0.430 -1.724 1.815", "O 3.086 0.437 0.153", "O 1.001 -2.965 -1.987", "H -0.779 1.254 2.790", "H 0.840 1.083 2.472", "H -2.078 3.076 1.364", "H -2.337 2.760 -0.265", "H 1.467 3.171 0.816", "H 1.228 2.907 -0.801", "H 0.382 0.397 -1.330", "H -1.750 -1.582 0.685", "H -0.389 -2.057 -2.293", "H -3.837 -0.075 -2.081", "H 2.305 -1.170 0.307", "H 1.123 -1.988 0.932", "H -0.308 -0.743 2.001", "H -0.571 -2.148 2.676", "H 3.570 0.495 -0.684", "H 2.428 1.185 0.122", "H 1.684 -2.805 -2.656", "H 1.389 -2.629 -1.132"], "saddle 1": ["N 1.186 -0.627 -1.320", "Si -0.231 -1.532 -0.989", "N -0.397 -3.204 -1.294", "N -1.137 -0.962 -2.557", "N -1.294 -0.871 0.188", "Si -0.917 0.304 1.396", "O -0.916 1.802 0.671", "O -2.233 0.396 2.418", "O 0.461 -0.047 2.118", "O 1.000 -2.265 0.869", "O 2.584 1.411 1.878", "O 1.037 3.565 1.361", "O -1.344 1.863 -2.032", "H -0.651 -1.192 -3.431", "H 1.130 0.196 -1.915", "H -0.477 -3.548 -2.248", "H 0.055 -3.883 -0.690", "H -1.250 0.073 -2.518", "H -2.078 -1.363 -2.627", "H -2.248 -1.230 0.179", "H -0.246 2.470 0.966", "H -2.388 -0.374 2.985", "H 1.949 -2.399 0.731", "H -0.625 2.383 -2.419", "H 0.907 -1.442 1.458", "H 3.038 1.399 2.734", "H 1.931 -0.529 -0.639", "H 1.697 2.865 1.612", "H 0.857 4.051 2.180", "H -1.166 1.869 -1.057", "H 1.764 0.819 1.995"], "intermediate 1": ["N -1.944 0.543 1.231", "Si -0.230 0.323 0.879", "N -0.447 1.905 -0.432", "N 1.043 1.276 1.629", "N 0.200 -0.654 -0.513", "Si -0.086 -2.294 -0.900", "O 1.050 -2.907 -1.929", "O -0.126 -3.158 0.497", "O -1.457 -2.520 -1.779", "O -0.040 -1.030 1.985", "O 3.341 0.834 0.122", "O -3.359 -0.884 -0.720", "O 2.076 2.004 -2.029", "H -2.281 0.129 2.100", "H -2.352 1.473 1.140", "H -0.676 2.786 0.038", "H -1.200 1.730 -1.102", "H 1.297 1.002 2.577", "H 1.002 2.293 1.581", "H 0.435 -0.119 -1.348", "H 1.963 -2.936 -1.607", "H -0.102 -2.524 1.267", "H -2.222 -1.980 -1.448", "H -0.406 -0.908 2.872", "H 0.408 2.075 -0.987", "H 2.528 0.939 0.700", "H 3.409 -0.120 -0.038", "H -2.869 -0.379 -0.005", "H -4.076 -1.343 -0.257", "H 2.615 1.592 -1.309", "H 2.509 2.851 -2.213"], "saddle 2": ["N -1.899 -1.139 0.298", "Si -0.201 -1.266 -0.039", "N -0.597 -3.153 -0.716", "N 0.329 -0.773 -1.656", "N 0.166 0.448 0.760", "Si -0.190 2.006 0.023", "O -1.790 2.359 0.022", "O 0.415 1.896 -1.493", "O 0.474 3.220 0.882", "O 0.963 -2.023 0.887", "O 2.864 2.698 1.990", "O 2.598 0.160 1.342", "O -3.143 0.592 -1.568", "H -2.200 -0.487 1.020", "H -2.485 -1.971 0.332", "H 0.244 -3.565 -1.130", "H -1.329 -3.197 -1.432", "H -0.243 -1.144 -2.418", "H 1.291 -1.060 -1.853", "H -0.212 0.429 1.715", "H -2.348 1.821 -0.593", "H 0.425 0.911 -1.753", "H 1.369 3.081 1.299", "H 1.651 -1.407 1.235", "H -0.885 -3.784 0.039", "H 2.845 1.704 1.812", "H 2.844 2.790 2.955", "H 1.381 0.387 0.987", "H 3.129 0.074 0.536", "H -2.730 -0.140 -1.039", "H -2.735 0.531 -2.446"], "intermediate 2": ["N 0.918 0.055 2.138", "Si 0.211 -1.205 1.138", "N -0.751 -2.477 1.754", "N 1.819 -2.339 1.285", "N -1.429 -0.059 0.921", "Si -1.201 1.468 -0.039", "O -0.824 0.990 -1.501", "O -2.554 2.395 0.082", "O -0.060 2.277 0.813", "O 0.568 -1.085 -0.488", "O -2.725 0.577 -3.326", "O 1.301 2.027 -2.723", "O 2.937 0.248 -1.290", "H 1.882 -0.071 2.448", "H 0.366 0.312 2.959", "H -0.376 -3.361 2.087", "H -1.749 -2.403 1.930", "H 1.994 -2.675 2.238", "H 1.756 -3.167 0.684", "H -2.149 -0.633 0.467", "H 0.045 -0.425 -1.018", "H 2.665 -1.839 0.991", "H 0.526 1.639 1.310", "H 0.476 1.691 -2.267", "H -1.809 0.145 1.853", "H -2.006 0.744 -2.654", "H -2.632 1.294 -3.971", "H 1.371 2.958 -2.463", "H -3.240 2.279 -0.593", "H 2.470 0.940 -1.811", "H 2.198 -0.300 -0.953"], "saddle 3": ["N -0.760 -0.508 -1.138", "Si -0.526 -1.409 0.416", "N -1.639 -2.618 0.864", "N 0.589 -2.746 -0.497", "N -1.605 -0.031 1.363", "Si -0.985 1.684 1.139", "O 0.495 1.666 1.704", "O -1.954 2.701 2.013", "O -1.207 1.862 -0.457", "O 0.833 -0.953 1.243", "O 2.233 -0.540 -1.687", "O 0.746 3.192 -1.836", "O 2.424 1.722 -0.100", "H 0.084 -0.526 -1.722", "H -1.528 -0.890 -1.698", "H -2.466 -2.448 1.429", "H -1.534 -3.600 0.626", "H 0.096 -3.288 -1.214", "H 1.002 -3.419 0.155", "H -1.623 -0.282 2.357", "H 0.826 -0.011 1.569", "H 1.368 -2.258 -0.963", "H -1.015 0.746 -0.901", "H 1.719 1.731 0.623", "H -2.583 -0.091 1.056", "H 2.747 -0.361 -2.488", "H 2.352 0.259 -1.118", "H 1.502 2.806 -1.348", "H -2.828 2.903 1.647", "H 3.261 1.934 0.337", "H -0.025 2.777 -1.375"], "intermediate 3": ["N -0.659 -0.506 -1.164", "Si -0.530 -1.395 0.468", "N -1.677 -2.594 0.833", "N 0.583 -2.731 -0.453", "N -1.613 -0.010 1.293", "Si -0.983 1.735 1.129", "O 0.517 1.630 1.659", "O -1.894 2.615 2.211", "O -1.283 2.072 -0.395", "O 0.811 -0.949 1.311", "O 2.176 -0.489 -1.682", "O 0.681 3.036 -1.920", "O 2.443 1.729 -0.110", "H 0.277 -0.451 -1.613", "H -1.290 -0.978 -1.821", "H -2.525 -2.418 1.363", "H -1.567 -3.578 0.604", "H 0.101 -3.267 -1.182", "H 0.964 -3.414 0.210", "H -1.697 -0.250 2.288", "H 0.805 0.021 1.590", "H 1.387 -2.265 -0.895", "H -0.989 0.495 -1.048", "H 1.722 1.725 0.603", "H -2.573 -0.052 0.934", "H 2.573 -0.292 -2.542", "H 2.355 0.307 -1.118", "H 1.456 2.703 -1.427", "H -2.760 2.911 1.896", "H 3.272 1.951 0.339", "H -0.082 2.708 -1.361"], "saddle 4": ["N 0.882 -0.080 0.942", "Si -0.202 -1.450 0.249", "N -0.961 -2.480 1.369", "N 1.384 -2.631 0.273", "N -1.702 -0.175 0.357", "Si -1.594 1.222 -0.845", "O -1.457 0.429 -2.231", "O -3.049 2.012 -0.803", "O -0.370 2.086 -0.305", "O -0.190 -1.452 -1.373", "O 2.225 -0.470 -2.373", "O -0.492 3.192 2.120", "O 1.868 2.227 -1.707", "H 1.878 -0.162 0.713", "H 0.821 -0.021 1.965", "H -0.570 -3.360 1.693", "H -1.892 -2.320 1.741", "H 1.793 -2.793 1.201", "H 1.142 -3.554 -0.103", "H -2.559 -0.708 0.169", "H -0.816 -0.588 -1.891", "H 2.135 -2.274 -0.327", "H 0.559 0.847 0.559", "H -0.488 2.437 2.726", "H -1.818 0.169 1.318", "H 1.374 -0.866 -2.079", "H 2.136 0.482 -2.138", "H -0.454 2.783 1.209", "H -3.137 2.732 -0.160", "H 2.538 2.555 -1.089", "H 1.014 2.208 -1.178"], "intermediate 4": ["N 0.878 -0.228 0.997", "Si -0.163 -1.572 0.182", "N -0.941 -2.638 1.263", "N 1.451 -2.742 0.249", "N -1.713 -0.291 0.367", "Si -1.606 1.187 -0.687", "O -1.536 0.530 -2.182", "O -3.043 1.992 -0.633", "O -0.353 1.998 -0.157", "O -0.133 -1.491 -1.409", "O 2.174 -0.454 -2.367", "O -0.387 3.321 2.158", "O 1.869 2.238 -1.582", "H 1.881 -0.287 0.792", "H 0.788 -0.238 2.020", "H -0.562 -3.540 1.538", "H -1.893 -2.513 1.595", "H 1.837 -2.926 1.181", "H 1.233 -3.654 -0.164", "H -2.552 -0.827 0.117", "H -0.983 -0.321 -2.085", "H 2.211 -2.355 -0.320", "H 0.558 0.717 0.665", "H -0.647 4.231 1.957", "H -1.853 -0.033 1.351", "H 1.325 -0.857 -2.044", "H 2.108 0.490 -2.100", "H -0.388 2.854 1.276", "H -3.134 2.699 0.023", "H 2.548 2.528 -0.956", "H 1.026 2.180 -1.043"], "saddle 5": ["N 0.420 0.046 1.383", "Si -0.295 -1.385 0.470", "N -1.412 -2.256 1.391", "N 1.178 -2.521 0.737", "N -2.424 0.364 0.589", "Si -1.890 1.678 -0.425", "O -1.708 0.973 -1.912", "O -3.011 2.889 -0.638", "O -0.573 2.278 0.238", "O -0.285 -1.109 -1.074", "O 1.914 0.165 -2.022", "O 3.187 -0.582 0.229", "O 1.474 2.789 -1.297", "H 1.448 0.070 1.311", "H 0.189 0.038 2.383", "H -2.390 -2.007 1.477", "H -1.212 -3.197 1.725", "H 1.274 -2.878 1.695", "H 1.130 -3.340 0.120", "H -3.212 -0.186 0.245", "H -1.183 0.133 -1.778", "H 2.064 -2.018 0.512", "H 0.066 0.981 0.976", "H 2.868 -0.274 -0.663", "H -2.592 0.583 1.572", "H 1.085 -0.301 -1.727", "H 1.746 1.121 -1.838", "H 4.143 -0.708 0.149", "H -3.829 2.651 -1.098", "H 1.175 3.371 -2.012", "H 0.655 2.635 -0.720"], "the products' complex": ["N -2.665 1.774 -1.593", "Si -0.919 1.586 -0.701", "N 0.842 1.456 0.151", "N -0.463 0.371 -1.848", "N -0.882 -1.105 2.051", "Si 0.058 -2.006 0.892", "O 0.180 -3.563 1.462", "O 1.445 -1.261 0.656", "O -0.855 -2.125 -0.486", "O 2.850 -0.346 2.706", "O -0.749 3.229 -0.956", "O -1.708 1.150 0.684", "O 2.466 -0.874 -1.757", "H -3.269 2.418 -1.074", "H -2.599 2.142 -2.548", "H 1.097 0.468 0.390", "H 0.879 1.990 1.024", "H -0.959 0.297 -2.733", "H -1.775 -1.516 2.328", "H -0.383 -0.835 2.900", "H 0.661 -4.196 0.908", "H -3.169 0.884 -1.646", "H -0.827 -1.300 -1.034", "H 3.106 -1.111 3.241", "H 2.323 -0.731 1.944", "H 0.523 0.138 -1.987", "H 0.061 3.663 -0.652", "H -1.366 0.379 1.228", "H 2.089 -1.089 -0.853", "H 2.407 -1.700 -2.256", "H 1.601 1.812 -0.440"], "saddle 6": ["N 1.343 -0.452 -1.128", "Si 0.053 -1.403 -0.528", "N -0.092 -3.093 -0.736", "N -1.105 -0.969 -1.987", "N -0.874 -0.790 0.779", "Si -1.038 0.785 1.478", "O -2.297 1.613 0.770", "O -1.679 0.583 3.005", "O 0.335 1.592 1.433", "O 1.631 -2.063 1.054", "O 2.395 0.233 2.192", "O 0.836 2.912 -0.756", "O -1.410 1.911 -1.876", "H -2.032 -1.389 -1.866", "H 2.147 -0.238 -0.547", "H -0.377 -3.488 -1.628", "H 0.467 -3.747 -0.197", "H -0.756 -1.280 -2.900", "H -1.251 0.058 -2.050", "H -1.601 -1.443 1.075", "H -2.159 1.783 -0.187", "H -1.125 0.103 3.637", "H 2.430 -2.457 0.670", "H 0.772 3.855 -0.546", "H 1.948 -1.254 1.547", "H 2.416 0.254 3.159", "H 1.140 0.325 -1.752", "H -0.569 2.363 -1.595", "H 0.665 2.427 0.122", "H -1.804 2.469 -2.562", "H 1.589 0.800 1.922"], "intermediate 5": ["N 1.680 0.017 -1.898", "Si 0.177 -0.642 -1.351", "N -0.185 -2.320 -1.501", "N -0.575 -0.360 -3.183", "N -1.017 0.450 -0.671", "Si -0.932 1.506 0.681", "O -1.003 3.109 0.244", "O -2.333 1.442 1.573", "O 0.392 1.139 1.519", "O 0.974 -0.958 0.323", "O -0.206 -2.545 2.102", "O -0.038 -0.345 3.703", "O 2.632 2.498 0.932", "H -1.556 -0.647 -3.262", "H 1.733 0.654 -2.688", "H -0.056 -2.985 -0.745", "H -0.752 -2.711 -2.247", "H -0.058 -0.888 -3.894", "H -0.540 0.625 -3.465", "H -1.839 0.607 -1.254", "H -0.265 3.437 -0.290", "H -2.601 0.563 1.879", "H 0.862 -0.075 0.894", "H 2.864 2.171 0.050", "H 0.526 -1.646 0.896", "H -1.129 -2.738 1.879", "H 2.431 0.197 -1.237", "H 0.108 0.286 2.940", "H -0.844 -0.034 4.141", "H 1.797 2.005 1.163", "H -0.245 -1.811 2.769"], "saddle 7": ["N 1.659 -0.035 -1.929", "Si 0.167 -0.684 -1.334", "N -0.263 -2.354 -1.465", "N -0.612 -0.415 -3.183", "N -1.036 0.434 -0.693", "Si -0.944 1.484 0.651", "O -0.897 3.097 0.255", "O -2.365 1.362 1.492", "O 0.368 1.054 1.504", "O 0.946 -0.958 0.307", "O -0.160 -2.630 2.124", "O -0.125 -0.403 3.735", "O 2.638 2.438 0.910", "H -1.590 -0.712 -3.251", "H 1.704 0.575 -2.739", "H -0.559 -2.785 -2.335", "H 0.118 -3.048 -0.828", "H -0.098 -0.941 -3.897", "H -0.587 0.569 -3.470", "H -1.839 0.610 -1.296", "H -0.083 3.415 -0.164", "H -2.582 2.076 2.109", "H 0.772 -0.002 0.944", "H 2.863 2.086 0.036", "H 0.533 -1.665 0.869", "H -1.073 -2.870 1.906", "H 2.416 0.163 -1.282", "H 0.031 0.219 2.975", "H -0.980 -0.138 4.106", "H 1.812 1.951 1.160", "H -0.236 -1.893 2.782"], "intermediate 6": ["N 1.147 -0.803 2.751", "Si 0.575 -0.003 1.348", "N 1.885 1.454 1.714", "N -0.755 -1.426 1.087", "N 1.230 -0.263 -0.246", "Si 0.423 -0.244 -1.769", "O 1.277 -1.155 -2.872", "O -1.104 -0.671 -1.625", "O 0.626 1.307 -2.370", "O -0.619 1.174 1.426", "O -0.033 3.272 -0.446", "O -2.785 0.817 -0.255", "O -1.866 -3.140 -2.210", "H 0.790 -1.695 3.078", "H 1.904 -0.464 3.337", "H 1.711 1.915 2.613", "H 2.859 1.134 1.733", "H -1.531 -1.406 1.755", "H -0.335 -2.358 1.141", "H 2.232 -0.087 -0.325", "H 1.213 -2.117 -2.778", "H -1.144 -1.334 0.130", "H 0.264 1.485 -3.251", "H -1.471 1.009 0.952", "H 1.828 2.183 0.997", "H 0.205 2.662 -1.176", "H -0.294 2.664 0.275", "H -2.910 1.680 -0.676", "H -2.195 0.296 -0.884", "H -1.557 -3.676 -1.465", "H -1.568 -2.208 -1.990"], "saddle 8": ["N -1.221 0.531 0.846", "Si 0.576 0.295 0.576", "N 0.385 1.774 -0.813", "N 1.633 1.373 1.444", "N 0.994 -0.783 -0.721", "Si 0.835 -2.490 -0.827", "O 1.737 -3.086 -2.074", "O 1.477 -3.195 0.516", "O -0.719 -2.943 -1.061", "O 0.656 -0.980 1.760", "O -0.098 2.920 3.107", "O -2.361 -0.956 -0.844", "O -1.655 0.774 -2.729", "H -1.516 0.241 1.781", "H -1.578 1.479 0.709", "H 0.095 2.670 -0.412", "H -0.311 1.524 -1.539", "H 2.118 2.127 0.961", "H 2.262 0.943 2.120", "H 1.118 -0.355 -1.637", "H 1.285 -3.242 -2.916", "H 1.320 -2.588 1.277", "H -1.418 -2.204 -0.975", "H 0.428 -0.750 2.671", "H 1.267 1.955 -1.302", "H 0.470 3.515 3.618", "H 0.530 2.393 2.547", "H -1.824 -0.184 0.067", "H -3.294 -1.115 -0.644", "H -1.209 0.272 -3.427", "H -1.981 0.083 -2.080"]}, "run_times": ["search by a learned potential (OrbMol-v2) plus a model of solvation (31 atoms): 828 s on 32 vCPUs (Intel Xeon).", "convergence of saddles, with the descents to their ends, by B3LYP-D4 in C-PCM water, in PySCF, 11 runs (31 atoms): 546 to 1,250 s each on 16 vCPUs (AMD EPYC, Intel Xeon).", "relaxation of the lowest candidates by B3LYP-D4 in C-PCM water, in PySCF, 9 runs (31 atoms): 37 to 1,034 s each on 16 vCPUs (AMD EPYC, Intel Xeon).", "vibrations by B3LYP-D4 in C-PCM water, in PySCF, 16 runs (31 atoms): 594 to 1,009 s each on 32 vCPUs (AMD EPYC, Intel Xeon).", "def2-TZVPD single points in PySCF, in four functionals in SMD water, and in ωB97M-V also in C-PCM and a vacuum, 19 runs (31 atoms): 607 to 934 s each on 8 vCPUs (AMD EPYC, Intel Xeon).", "search by a learned potential (OrbMol-v2) plus a model of solvation, 4 runs (12 to 19 atoms): 99 to 287 s each on 16 vCPUs (AMD EPYC, Intel Xeon).", "relaxation of the lowest candidates by B3LYP-D4 in C-PCM water, in PySCF (19 atoms): 229 s on 8 vCPUs (Intel Xeon).", "vibrations by B3LYP-D4 in C-PCM water, in PySCF (19 atoms): 311 s on 16 vCPUs (AMD EPYC).", "relaxation of the lowest candidates by B3LYP-D4 in C-PCM water, in PySCF, 4 runs (3 to 12 atoms): 17 to 146 s each on 4 vCPUs (AMD EPYC).", "vibrations by B3LYP-D4 in C-PCM water, in PySCF, 4 runs (3 to 12 atoms): 7 to 235 s each on 4 vCPUs (AMD EPYC, Intel Xeon).", "search by a learned potential (OrbMol-v2) plus a model of solvation, 2 runs (3 to 10 atoms): 10 to 237 s each on 4 vCPUs (AMD EPYC).", "def2-TZVPD single points in PySCF, in four functionals in SMD water, and in ωB97M-V also in C-PCM and a vacuum, 5 runs (3 to 19 atoms): 18 to 401 s each on 4 vCPUs (AMD EPYC)."]}